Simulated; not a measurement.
{"film": "amorphous In–Ga–Zn oxide (In:Ga:Zn = 3:1:2)", "defect": "an added H₂ molecule", "series": "H₂ molecules in amorphous In–Ga–Zn oxide (In:Ga:Zn = 3:1:2), from site to site", "method": "Plane-wave PAW DFT in our DFT code, at the one k-point (¼, ¼, ¼) and at the film's own fixed lattice. r²SCAN found the structures, with the middle of a smooth cutoff at 330 eV in the searches and then at 540 eV. HSE06, DD-PBE0 and HISS are single points at those structures, at 510 eV. DD-PBE0 has 1/ε∞ = 0.26 of exact exchange, by the film's calculated ε∞, and HISS is a double range-separated hybrid. An even number of electrons was relaxed without spin, and then tested for a lower magnetic state in r²SCAN, but in the hybrids only at saddles with a narrow gap. \"HSE06, relaxed\" is no single point, but has each structure converged again in HSE06. At each charge DFT relaxed starting structures about the site, and for a full shell that stayed there a learned potential proposed more. The lowest form at the site was taken, which needn't be the lowest in the cell. Where hops were searched, it then settled, step by step, into any lower minimum that it reaches with its electrons kept, either over less than 0.2 eV or, if that minimum is no hop away, by a way no higher than its lowest hop. Values are for the settled form unless they say otherwise. Only intact H₂ was searched, and a split pair may lie lower. Its turning is treated as a harmonic vibration, which is crude in a wide void. A formation energy has the Fermi level at the conduction edge, counts O from ½O₂ and H from ½H₂ at rest, and has Kumagai and Oba's correction for a charge's images. A level (q/q′) is the Fermi level at which those charges tie. Levels are counted from the same method's conduction edge in the perfect cell, with its atoms at rest, so a negative one is in the gap and a positive one in the band. That edge is at Γ, from a 2×2×2 mesh. Electrons that spread over more than a quarter of the atoms are the band's, and give no value. Atoms' shares and charges, lengths and harmonic wavenumbers are r²SCAN's. A free energy adds the ideal gas and three modes for each atom that comes or goes, and no other change in the film's vibrations or edges. To see whether the glass itself had relaxed, each full shell's form was undone, with any missing O put back in the best of up to 25 holes. A form one hop away wasn't, and may include such a gain. It's the end of one of the lowest few hops, and others may end lower. In, Ga and Zn count as bonded to O within 2.65, 2.35 and 2.5 Å, and to H within 2.45, 2.2 and 2.25. A bond to O is broken or made if it passes that by 0.15 Å on both sides. Coordinates are in Å from the O, the vacant site, the H or the middle of two H.", "film's_making": "The film is modelled by 7 cubic, periodic and stoichiometric cells of 168 atoms, with no surface and no hydrogen of their own. A learned potential cooled each from a melt, at 10 K/ps from 1,900 to 700 K, at no pressure. 1 more of this film's cells was dropped for beginning to crystallise. r²SCAN relaxed the cells to zero pressure, though a cube keeps a shear stress of about 1 GPa, and aged them: it put a vacancy (neutral, and +2) or a proton at each O, or a hydride beside each metal atom, relaxed, undid that and relaxed again, and kept any form that was over 0.04 eV lower with no O–O or metal–metal bond. A wider search can still find lower ones. A sputtered or ALD film isn't made so, and its structure may differ.", "known_errors": "At 34 sites r²SCAN's search was repeated with twice the effort and another seed. Of their 60 forms, 49 kept their energy within 0.05 eV. Seven came out lower, by up to 0.4 eV (about 30% of r²SCAN's gap), and four higher, by up to 0.75. Forms in five compositions were relaxed again in cells eight times as large, in r²SCAN at the lower cutoff and with no new search. Some bare vacancies then gave their electrons to the band, and fell by 0.4 to 1.5 eV (30% of r²SCAN's gap or more), so the small cell can hold forms that a film wouldn't. They were all three neutral ones whose filled level lay within 0.3 eV of the conduction edge, three of 13 from there to 0.7, and seven of nine at +1 within 0.6, but none of 13 deeper forms. With electrons kept at the defect, 39 levels moved by 0.05 eV (root mean square; 4% of that gap), and 81 formation energies by 0.06, but 20 others, in which more than five atoms move over 0.5 Å, by 0.18 (15%). At the same structures, 16 r²SCAN levels differed in VASP by 0.04 eV, and 40 formation energies by 0.07 (root mean squares; 3 and 5% of the gap). From each method's conduction edge, 29 levels lay on average 0.57 eV higher in r²SCAN than in the RPA with G₀W₀'s edge, and 0.40 higher in HSE06 (19 and 14% of G₀W₀'s gap). DD-PBE0's and HISS's differed from the RPA's by 2 and 5% of it (root mean squares), though their gaps are 17% wider.", "lab_check": "We found no measured energy of H₂ in such a film, so that is unchecked. In crystalline ZnO, r²SCAN's harmonic H–H stretch was 1.4% under the one that measured lines imply.", "cell": {"atoms": "In36 Ga12 Zn24 O96", "side_Å": 12.93, "film's_density_g/cm³": 6.19}, "site": "cell 4, site 153, an O that was chosen beside its cell's widest void", "cell's_gap_eV": {"r²SCAN": 1.07, "HSE06": 2.15, "DD-PBE0": 2.94, "HISS": 3.04, "HSE06, relaxed": 2.22}, "charges": [{"charge": "0", "starting_structures": "33, of which 4 went to another place or bonding", "hydrogen_is": "H₂", "hydrogen": [{"nearest_O_Å": 2.349, "its_metals": "In at 2.40 Å (4 O)", "other_H_Å": 0.75, "Bader_charge_e": -0.07}, {"nearest_O_Å": 2.324, "other_H_Å": 0.75, "Bader_charge_e": 0.05}], "from_the_chosen_site_Å": 2.54, "film's_change": {"furthest_move": "O by 0.08 Å"}, "atoms_within_3.5_Å_xyz": "H -0.33 0.12 0.13; H 0.33 -0.12 -0.13; In -0.35 1.55 -1.80; O 0.72 -0.14 -2.44; O 2.00 -1.06 1.18; O -0.53 1.43 2.08; O -2.47 -0.73 0.60; O -0.18 -2.58 -0.70; In 0.75 -0.16 2.58; Zn -2.28 0.93 1.44; Ga -1.94 -2.06 -0.57; O -0.27 2.94 -0.39; Zn 1.16 -2.69 0.77; O 2.53 1.49 -0.78; Zn 0.74 -2.03 -2.38; O -2.46 1.21 -1.97; O -0.25 -2.04 2.69", "H's_wavenumbers_cm⁻¹": [4244, 721, 578, 532, 374, 315], "formation_energy_eV": {"r²SCAN": 0.3, "HSE06": 0.41, "DD-PBE0": 0.39, "HISS": 0.33, "HSE06, relaxed": 0.43}, "a_lower_form_one_hop_away": {"hop": "from H₂ to one H on metal and a hydroxyl", "barrier_in_r²SCAN_eV": 0.4, "formation_energy_eV": {"r²SCAN": 0.07, "HSE06": 0.07, "DD-PBE0": 0.05, "HISS": 0.02, "HSE06, relaxed": 0.08}}, "to_add_for_a_free_energy_eV": {"for its H, against 0.05 bar of H₂": {"100 °C": 0.63, "250 °C": 0.84, "400 °C": 1.06}}}], "note_on_the_runs": "A run of rough relaxations has up to four, with the time of all and the steps of the longest.", "run_times": ["rough r²SCAN relaxations of a search, in our DFT code, 11 runs (168 to 170 atoms): 53 to 503 s each on 8 vCPUs (AMD EPYC, Intel Xeon).", "relaxations with a learned potential, and not DFT (170 atoms): 11 s on one shared H100.", "r²SCAN relaxation and single point, in our DFT code, 2 runs (168 to 170 atoms): 236 to 282 s each on 8 vCPUs (AMD EPYC).", "single points in HSE06, DD-PBE0, HISS, with the search for lower states, in our DFT code, 2 runs (168 to 170 atoms): 44 to 54 s each on one H200.", "HSE06 relaxation and single point, in our DFT code, 2 runs (168 to 170 atoms): 21 to 34 s each on one H200.", "r²SCAN force constants by finite differences, in our DFT code (170 atoms): 325 s on 8 vCPUs (AMD EPYC).", "the molecule H₂ in each method, in our DFT code (2 atoms): 46 s on one H200.", "single points in r²SCAN, HSE06, DD-PBE0, HISS, with the search for lower states, in our DFT code (168 atoms): 129 s on one H200.", "single points in HSE06, with the search for lower states, in our DFT code (168 atoms): 40 s on one H200."]}